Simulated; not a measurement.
{"formula": "Sb2S3", "space_group": "C2/m", "property": "point defect", "of": {"defect": "Mg on Sb's site", "site": ["Sb", "4i", 0.1284, 0, 0.4894]}, "method": {"name": "DD-RSH-CAM supercell at one k-point, with the atoms held where r²SCAN+rVV10 left them after a search in PBEsol, and corrected for its size", "program": "VASP 6.6.1, with our DFT code for the band gap and the permittivities, and pydefect 0.10.1 for the correction", "known_error": "Four deep acceptors' levels were 0.4 to 1.2 eV deeper than measured."}, "notes": ["This Mg has no valence electron left to give once the defect's charge is −1, so at +1 the further holes are on the host's atoms. Only the nearest neighbours are listed, so longer bonds may be left out.", "The remaining notes are on the crystal's structure and ground state.", "The gap in r²SCAN+rVV10 is typically 20 to 30% too narrow, by our tests."], "caution": "Some of these results are doubtful; see the notes after them.", "structure": {"cell": {"a": 13.762, "b": 3.805, "c": 11.176, "beta": 80.95}, "sites": [["Sb", "4i", 0.1284, 0, 0.4894], ["Sb", "4i", 0.2847, 0, 0.8319], ["S", "4i", 0.1342, 0, 1.0729], ["S", "4i", 0.2925, 0, 0.3682], ["S", "4i", 0.4263, 0, 0.6556]], "relaxed_in": "r²SCAN+rVV10", "starting_structure": "a guess, made by putting other elements into a known structure and scaling its cell"}, "values": {"host_band_gap_eV": 1.75, "stable_charges": [1, -1], "transition_levels": [{"charges": "+1/-1", "above_valence_band_eV": 0.31, "below_conduction_band_eV": 1.44}]}, "ground_state": {"method": "r²SCAN+rVV10", "program": "our DFT code", "energy_above_hull_meV_per_atom": 50, "magnetic_order": "none"}, "notes_on_the_results": {"notes": ["Charges from +1 to −1 were calculated, in a supercell of 50 atoms whose images lie 11.2 Å apart. There, at one mean-value k-point, away from Γ, VASP relaxed nine defect structures with PBEsol, and then, with r²SCAN+rVV10, the best at each charge that the defect held. A relaxation stops, often at its first step in the second functional, once it is predicted to gain under 4 meV more in the first or 8 meV in the second, and that gain is counted. One that runs out of steps may have up to 50 meV left. The size correction (after Kumagai and Oba) uses a static permittivity of 9 to 70 by axis. Of two sites it is on the one that is lowest at a charge of −1, by 0.20 eV in PBEsol. Its other charges were started only there, and on another site its levels may differ.", "VASP then ran DD-RSH-CAM on two of the defect's structures and on the perfect cell, with the atoms held. Those are the states that were stable in r²SCAN or might become so, and the hybrid hasn't tested any other charge. The valence-band top is the perfect cell's highest level, moved by r²SCAN's step from its k-point to the true top, and the gap of 1.7 eV is DD-RSH-CAM's by our DFT code. These values leave out spin–orbit coupling, which narrows the ground state's gap by 0.04 eV. DD-RSH-CAM's share of exact exchange falls from 100% at short range to 12% at long range, which is the inverse of the crystal's electronic permittivity, and is half way between at 0.4 Å.", "As the Fermi level rises through the gap, the defect's charge goes from +1 to −1. (+1/−1) lies 0.31 eV above the valence-band top and 1.44 eV below the conduction-band bottom. It takes more than one electron at once (negative U), and there the charge 0 lies 0.30 eV higher by a hydrogen-like estimate.", "Counting from the valence-band top, the study from r²SCAN+rVV10's energies, in HSE06's gap of 1.6 eV, has (+1/−1) at 0.11 eV. That puts (+1/−1) 1.50 eV below HSE06's conduction-band bottom.", "At a charge of −1, it has 5 S at 2.44 to 2.59 Å, where Sb had 5 S at 2.44 to 2.81 Å, and lies 0.4 Å off the site. At a charge of +1, it has 5 S at 2.45 to 2.78 Å, where Sb had 5 S at 2.44 to 2.81 Å, and lies 0.6 Å off the site, and 2 S atoms have moved 0.7 to 0.8 Å off their sites, and two S have formed a bond of 2.10 Å.", "The remaining notes are on the crystal's structure and ground state.", "The crystal's relaxation moved far from the starting structure.", "Started from a learned potential's guess instead, DFT relaxes the crystal into another form, with space group C2/m and 26.08 Å³ per atom, which is 12 meV per atom lower.", "The crystal lies 50 meV per atom above another structure of this formula, one from the Materials Project in space group Pnma."]}, "run_times": {"this_property": ["Our DFT code, r²SCAN DFPT permittivity and Born charges with their ground state (10 atoms, 96 k-points, further k-points of its own for the field's response): 35 s on 16 vCPUs (AMD EPYC).", "Our DFT code, RPA@r²SCAN dielectric matrix at one q-point with its ground state (10 atoms, 3 k-points, 1,206 empty bands, 150 eV screening cutoff): 23 s on 16 vCPUs (AMD EPYC).", "Our DFT code, DD-RSH-CAM single point (10 atoms, 60 k-points): 94 s on 16 vCPUs (Intel Xeon).", "Our DFT code, DD-RSH-CAM's screened stand-in single point with band energies (10 atoms, 60 k-points, bands at 3 k-points): 2.7 min on 16 vCPUs (AMD EPYC).", "Our DFT code, r²SCAN single point, 2 runs (10 atoms): 7 s (36 k-points) and 14 s (144 k-points) on 4 vCPUs (AMD EPYC).", "Our DFT code, r²SCAN single point with band energies (10 atoms, 36 k-points, bands at 98 k-points): 6 s on 16 vCPUs (AMD EPYC).", "Our DFT code, r²SCAN single point with band energies, 2 runs (10 atoms, 36 k-points): 9 s (bands at 15 k-points) and 12 s (bands at 31 k-points) on 4 vCPUs (AMD EPYC).", "Our DFT code, HSE06 single point with band energies (10 atoms, 60 k-points, bands at 3 k-points): 2.5 min on 16 vCPUs (AMD EPYC).", "Our DFT code, r²SCAN single point with band energies (10 atoms, 96 k-points, bands at 4 k-points): 12 s on 4 vCPUs (Intel Xeon).", "Our DFT code, r²SCAN DFPT Γ-point phonons, permittivity and Born charges with their ground state (10 atoms, 96 k-points, further k-points of its own for the field's response): 47 s on 16 vCPUs (AMD EPYC).", "Our DFT code, r²SCAN DFPT Γ-point phonons with their ground state (10 atoms, 405 k-points): 82 s on 16 vCPUs (AMD EPYC).", "pydefect, finite-size charge corrections, 10 runs: 2 to 3 s each on 4 vCPUs (AMD EPYC), summing to 25 s.", "Its runs, timed or not, include those on the perfect crystal, and the semilocal search for the defect's structures."]}}